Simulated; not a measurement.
{"formula": "C15H13Cl2N3O5", "space_group": "Cc", "property": "refractive index and optical absorption", "method": {"name": "r²SCAN+rVV10 by independent particles, moved to HSE06's gap, without excitons, local fields, phonons or spin–orbit coupling", "program": "dft", "known_error": "In our tests on three crystals of molecules or rare-gas atoms the refractive index was 6 to 9% too high, partly because their relaxed cells are denser than the measured ones."}, "notes": ["The onsets rest on HSE06's gap, which is too narrow in such crystals, and leave out excitons, which lower a real edge and so take back much of that error, or reverse it. In our two tests, that gap lay 0.3 and 0.4 eV above the measured edge of absorption.", "The remaining notes are on the crystal's structure and ground state.", "In a crystal of molecules, the gap in r²SCAN+rVV10 was typically 35 to 45% narrower than by G₀W₀ in our tests."], "caution": "Some of these results are doubtful; see the notes after them.", "values": {"refractive_index_at_long_wavelengths": 1.74, "electronic_permittivity": 3.03, "refractive_index_at_589_nm": 1.78, "refractive_index_at_589_nm_by_polarisation": {"at 38° from a": 1.74, "at 39° from c": 1.76, "along b": 1.83}, "birefringence_at_long_wavelengths": 0.086, "birefringence_at_589_nm": 0.094, "abbe_number": 29, "onset_of_direct_absorption_at_1_per_μm_eV": 3.63, "onset_above_band_gap_eV": 0.01, "onset_of_direct_absorption_at_10_per_μm_eV": 5.06, "direct_absorption_at_589_nm_per_μm": 0, "efficiency_of_an_ideal_solar_cell_0.5_μm_thick_by_direct_absorption_percent": 0.5}, "structure": {"cell": {"a": 9.93, "b": 20.905, "c": 7.343, "beta": 91.22}, "sites": [["C", "4a", 0, 0.0125, 0], ["C", "4a", 0.0208, 0.1884, 0.7683], ["C", "4a", 0.0708, 0.4299, 0.7703], ["C", "4a", 0.1792, 0.3561, 0.5647], ["C", "4a", 0.26, 0.1614, 0.3999], ["C", "4a", 0.2689, 0.1071, 0.5081], ["C", "4a", 0.2814, 0.4609, 0.6286], ["C", "4a", 0.2855, 0.2805, 0.3443], ["C", "4a", 0.2897, 0.3414, 0.4514], ["C", "4a", 0.3059, 0.2211, 0.4597], ["C", "4a", 0.3292, 0.1126, 0.6794], ["C", "4a", 0.3688, 0.2237, 0.6311], ["C", "4a", 0.3819, 0.1702, 0.7418], ["C", "4a", 0.391, 0.2835, 0.1965], ["C", "4a", 0.3931, 0.3841, 0.4406], ["H", "4a", 0.0161, 0.007, 0.855], ["H", "4a", 0.0611, 0.2198, 0.8752], ["H", "4a", 0.0635, 0.3921, 0.8714], ["H", "4a", 0.0929, 0.0294, 0.0657], ["H", "4a", 0.0946, 0.1832, 0.6628], ["H", "4a", 0.0912, 0.4756, 0.8348], ["H", "4a", 0.1864, 0.2764, 0.2774], ["H", "4a", 0.2284, 0.0621, 0.4598], ["H", "4a", 0.4064, 0.2695, 0.6801], ["H", "4a", 0.4128, 0.2362, 0.1419], ["H", "4a", 0.432, 0.1729, 0.8741], ["H", "4a", 0.4688, 0.4673, 0.0577], ["H", "4a", 0.477, 0.0679, 0.1909], ["O", "4a", 0.0032, 0.1248, 0.8427], ["O", "4a", 0.0828, 0.3198, 0.5872], ["O", "4a", 0.2211, 0.3112, 0.9832], ["O", "4a", 0.2749, 0.4855, 0.1938], ["O", "4a", 0.4166, 0.3544, 0.949], ["N", "4a", 0.1823, 0.4154, 0.651], ["N", "4a", 0.3378, 0.3205, 0.0306], ["N", "4a", 0.3918, 0.4415, 0.5286], ["Cl", "4a", 0.1869, 0.153, 0.1842], ["Cl", "4a", 0.3368, 0.0459, 0.8193]], "relaxed_in": "r²SCAN+rVV10", "starting_structure": "a measured one from the Crystallography Open Database"}, "ground_state": {"method": "r²SCAN+rVV10", "program": "dft", "energy_above_hull_meV_per_atom": 345, "magnetic_order": "none"}, "notes_on_the_results": {"notes": ["Every transition is moved up by 1.09 eV, which makes the least direct gap 3.62 eV, as in HSE06. That is also its band gap.", "The transition across r²SCAN+rVV10's least direct gap, at Γ, is weak: its Kane energy 2|p|²/m is 0.03 eV, as a mean over polarisations. That is summed over the 2 transitions within about 0.03 eV of the lowest. The first transition at that point whose mean Kane energy is 1 eV or more lies 1.92 eV higher.", "Some polarisation reaches 1 per μm at 3.62 eV, but from 3.82 to 4.24 eV none does, and only at 4.80 eV do they all. The first polarisation lies at 14° from c and the last at 12° from c, 26° apart. In between, the strongest absorption falls back to 0.00 per μm, at 3.95 eV.", "Up to 11 eV, the mean ε₂, smoothed by 0.1 eV, has peaks of 0.76 at 5.1 eV, 4.5 at 5.6 eV, 5.5 at 6.3 eV and 2.2 at 7.3 eV.", "A weaker band lies below the main absorption, and the onset at 1 per μm may be either's."]}, "run_times": {"this_property": ["HSE06 single point with band energies (76 atoms, 12 k-points, bands at 3 k-points): 77 s on 32 vCPUs (Intel Xeon).", "r²SCAN+rVV10 single point with independent-particle optics (76 atoms, 24 k-points, 12-point k-mesh for the optics, 316 bands, k·p interpolation between the k-points): 2.1 min on 16 vCPUs (Intel Xeon).", "r²SCAN+rVV10 single point with independent-particle optics (76 atoms, 24 k-points, 1 k-point for the optics, 106 empty bands): 2.0 min on 16 vCPUs (Intel Xeon).", "Together these used 1.8 vCPU-hours."]}}